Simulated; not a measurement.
{"formula": "MnF2", "space_group": "Pa-3", "property": "Bader charges", "method": {"name": "r²SCAN+U (U = 1.7 eV on Mn), with Bader's analysis of the density", "program": "our DFT code", "known_error": "In our tests on over 100 crystals, our DFT code's and VASP's mean charges of an element differed by 0.01 e in the median, and by about 0.3 e at most, in perchlorates, where our DFT code's match a calculation with all the electrons."}, "notes": ["A Bader charge is not an oxidation state: in a salt it's usually smaller, and in an alloy it also counts how the atoms share the space.", "Our own script averages the atoms' charges, and gives any maximum of the density on a bond between two like atoms of a non-metal or metalloid to those atoms.", "The remaining notes are on the crystal's structure and ground state.", "In our tests on five chlorides and bromides, the gap in r²SCAN with a U was up to 1.5 eV too narrow. We have tested no fluoride, whose gap may be several eV too narrow.", "r²SCAN+U can choose the wrong magnetic order, or give one to a crystal that really has none."], "caution": "The crystal's structure or ground state is in some doubt; see the notes after the results.", "structure": {"cell": {"a": 5.245}, "sites": [["Mn", "4a", 0, 0, 0], ["F", "8c", 0.3363, 0.3363, 0.3363]], "relaxed_in": "r²SCAN+U (U = 1.7 eV on Mn)", "starting_structure": "a calculated one from the Alexandria database"}, "values": {"mean_charges_e": {"Mn": 1.66, "F": -0.83}, "mean_basin_volumes_Å3": {"Mn": 10.1, "F": 13.0}}, "ground_state": {"method": "r²SCAN+U", "program": "our DFT code", "energy_above_hull_meV_per_atom": 8, "magnetic_order": "antiferromagnetic"}, "notes_on_the_results": {"notes": ["The remaining notes are on the crystal's structure and ground state.", "The crystal lies 8 meV per atom above another structure of this formula, a measured one (COD 9007535) in space group P4_2/mnm."]}, "run_times": {"this_property": ["Our DFT code, r²SCAN+U single point with Bader charges (12 atoms, 250 k-points, spin-polarised): 23 s on 16 vCPUs (AMD EPYC)."]}}